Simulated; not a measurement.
{"formula": "K2Be2AmF8", "space_group": "R-3m", "property": "magnetic ordering temperature, exchange couplings and magnons", "method": {"name": "r²SCAN fit to collinear orders' energies, with a classical Monte Carlo", "program": "The DFT code and UppASD 6.0.2", "known_error": "Our tests had too few crystals with such spins to give its error."}, "notes": ["These values belong to the calculated collinear order, which may well not be the real one, and another order would have others.", "The couplings are from the energies of collinear orders, with the relaxed crystal held. 6 runs were made, in cells of up to 26 atoms. The k-meshes have 60 to 64 points.", "The Curie–Weiss temperature is much rougher than an ordering temperature, and can have the wrong sign where couplings compete.", "With the same couplings, quantum spins S would have mean-field and Curie–Weiss temperatures (S + 1)/S times as large as these classical ones.", "The remaining notes are on the crystal's structure and ground state.", "Nearly all the compounds of Am from which the hull is built are copies of like elements' compounds, so a missing competing phase is likelier than usual.", "In our tests against measurement, r²SCAN bound trivalent americium too weakly, by about 0.8 eV for each Am atom, and tetravalent by 0.4. So it can make americium divalent where it really isn't.", "r²SCAN puts the filled 5f levels of americium too high and the empty ones too low, so the real gap may be much wider than r²SCAN's, as it was by 1.5 to 2 eV in our tests of three dioxides.", "The ground state's two gaps alone don't show whether spin–orbit coupling has inverted the bands.", "With spin–orbit coupling a gap in r²SCAN is usually too narrow, unless the bands are inverted, so it needn't be nearer the real one than the gap without.", "r²SCAN can choose the wrong magnetic order, or give one to a crystal that really has none."], "caution": "The crystal's structure or ground state is in some doubt; see the notes after the results.", "structure": {"cell": {"a": 5.393, "c": 20.58}, "sites": [["K", "6c", 0, 0, 0.2025], ["Be", "6c", 0, 0, 0.4042], ["Am", "3a", 0, 0, 0], ["F", "6c", 0, 0, 0.329], ["F", "18h", 0.1566, 0.8434, 0.5711]], "relaxed_in": "r²SCAN", "starting_structure": "a guess, made by putting other elements into another crystal's structure, with its cell estimated from like compounds, by learned potentials and a fit to DFT's volumes"}, "values": {"curie_temperature_K": null}, "ground_state": {"method": "r²SCAN", "program": "dft", "energy_above_hull_meV_per_atom": 0, "magnetic_order": "ferromagnetic", "kind_of_order_is_decided_in_this_method": false}, "notes_on_the_results": {"notes": ["Because of the f moments of Am, none of the figures below is given as a value.", "They are fitted to E = −Σ J e·e over pairs of unit vectors, so a positive J favours parallel spins. There are 3 couplings, out to 9.3 Å, which take in those of longer bonds. They have as many terms as there are energies, so nothing tests the fit. The spins are Am 7.0 μB, by the orders' net moments. Spin–orbit coupling is left out, and the functional describes the f moments of Am badly, so what follows may be far from the truth.", "The chief couplings in meV, each with the first atom's number of such neighbours: Am–Am +0.18 (6 at 5.39 Å), +0.01 (6 at 7.53 Å), 0.00 (6 at 9.26 Å).", "All of one atom's couplings add up to: Am +1.14 meV.", "In the model this order is stable against every small turn, so no spiral, canting or other order lies lower.", "In a classical Monte Carlo (UppASD) it orders at 2.8 K, against 4.4 K in mean field. The Curie–Weiss temperature is +4.4 K for these classical spins.", "Magnons, by UppASD's linear spin-wave theory without anisotropy: their band is 0.48 meV wide, and the stiffness D of ħω = Dq² is 1.1 meV Å², the geometric mean of three principal values that run from 0.24 to 2.3. That is an exchange stiffness A of 0.02 pJ/m.", "The remaining notes are on the crystal's structure and ground state.", "The magnetic order is undecided, since the lowest states are too close to rank with confidence.", "The gap depends on the order: in r²SCAN and on the same k-points, another state, with opposed spins and no net moment, has a gap that is 0.15 eV wider."]}, "run_times": {"this_property": ["r²SCAN single point, 6 runs (26 atoms, spin-polarised): from 15 s to 51 s (both of those: 60 k-points) on 16 vCPUs (Intel Xeon), summing to 3.0 min.", "UppASD, classical Heisenberg Monte Carlo temperature scan with the model's ground state and spin waves (1 spin and 9 couplings per cell, supercells of some thousands of spins): 21 s on 16 vCPUs (AMD EPYC).", "Together these used 53 vCPU-minutes."]}}